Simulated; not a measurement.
{"formula": "Mg6CdZnO8", "space_group": "P4/mmm", "property": "lattice thermal conductivity", "of": {"temperature_K": 300}, "method": {"name": "the phonons' Boltzmann equation with three-phonon, four-phonon and isotope scattering, and wave-like tunnelling between branches, on forces from r²SCAN", "program": "The DFT code, phono3py 4.13 and FourPhonon 1.3, with our own scripts for the force constants", "known_error": "In our test of r²SCAN near 300 K on 44 crystals that are bonded in three dimensions, it lay typically 13% above single crystals' measured values and 50% above polycrystals', and one in ten was off by a factor of 2."}, "notes": ["Mg and Cd are ordered here on sites with like surroundings, over which a real sample may mix them at random. The conductivity is the ordered model's. Scattering by disorder is left out, so the disordered alloy's may be several times lower, above all where it mixes unlike masses.", "The conductivity is a mean over directions, for the perfect lattice as it is at 0 K, whether or not that survives to this temperature.", "The force constants were fitted to the forces in 68 randomly displaced supercells, with Born charges found by perturbation theory with r²SCAN.", "The strongest bonds set the cubic forces' share, which says little of a loosely held atom.", "The carriers' medians are weighted by the heat that each mode carries, and that of the free path needn't be the product of the other two. These medians follow whichever modes still carry the heat, so more scattering can raise them.", "Branches are counted from the lowest at each wavevector.", "The phonons' mesh has 405 wavevectors, and a listed mode's share of the heat is that of all its equivalent wavevectors together. The modes nearest Γ also stand for the longer waves that the mesh misses, so their shares, and those of the lowest frequencies, depend on the mesh.", "Tunnelling between branches is in the conductivity, and is left out of the shares of the heat and of the medians.", "This cell is nearly made up of copies of a smaller one, whose branches it folds together, so tunnelling's share isn't settled. In our test, on structures that a learned potential relaxed and with its forces, practically pure MgO, Si and AlN in cells of 16 to 64 atoms got 11 to 25% less conductivity than in their own cells, and up to 22% of it counted as tunnelling, against under 1%.", "An element's sites are numbered in the order in which the structure lists them.", "Wavevectors q are in the reciprocal axes of the conventional cell.", "The remaining notes are on the crystal's structure and ground state.", "The gap of an oxide of Zn, Cd, In or tetravalent Sn in r²SCAN is often half the real one."], "caution": "Some of these results are doubtful; see the notes after them.", "values": {"conductivity_W_per_m_K": 9.3, "conductivity_by_axis_W_per_m_K": null, "isotopically_pure_conductivity_W_per_m_K": 9.5, "conductivity_in_100_nm_grains_W_per_m_K": 5.5, "frequency_below_which_heat_is_carried_in_100_nm_grains_cm-1": {"50%": 148, "90%": 355}, "percent_of_heat_by_the_lowest_three_branches_in_100_nm_grains": 45, "lattice_thermal_diffusivity_mm2_per_s": 2.9, "isochoric_heat_capacity_MJ_per_m3_K": 3.27, "heat_carriers": {"median_free_path_nm": 48, "median_speed_km_per_s": 4.4, "median_lifetime_ps": 8.7, "percent_of_heat_capacity_that_carries_half_the_heat": 0.3}, "frequency_below_which_heat_is_carried_cm-1": {"50%": 69, "90%": 289}, "percent_of_heat_by_frequency_cm-1": {"0 to 50": 35, "50 to 100": 28, "100 to 150": 9, "150 to 200": 8, "200 to 250": 8, "250 to 300": 4, "300 to 350": 3, "350 to 400": 1, "over 400": 4}, "percent_of_heat_by_branch": {"1": 23, "2": 35, "3": 10, "4": 2, "5": 3, "6": 3, "7 to 48": 25}, "modes_that_carry_the_most_heat": [{"branch": 2, "at": "q = (1/9, 0, 0)", "equivalent_wavevectors": 4, "frequency_cm-1": 43, "speed_km_per_s": 4.8, "lifetime_ps": 90, "percent_of_heat": 11.8}, {"branch": 1, "at": "q = (1/9, 0, 0)", "equivalent_wavevectors": 4, "frequency_cm-1": 42, "speed_km_per_s": 4.5, "lifetime_ps": 96, "percent_of_heat": 11.0}, {"branch": 2, "at": "q = (1/9, 0, 1/5)", "equivalent_wavevectors": 8, "frequency_cm-1": 56, "speed_km_per_s": 4.2, "lifetime_ps": 38, "percent_of_heat": 6.2}, {"branch": 1, "at": "q = (0, 0, 1/5)", "equivalent_wavevectors": 2, "frequency_cm-1": 38, "speed_km_per_s": 4.7, "lifetime_ps": 100, "percent_of_heat": 5.4}, {"branch": 2, "at": "q = (0, 0, 1/5)", "equivalent_wavevectors": 2, "frequency_cm-1": 38, "speed_km_per_s": 4.7, "lifetime_ps": 100, "percent_of_heat": 5.4}, {"branch": 2, "at": "q = (1/9, 1/9, 0)", "equivalent_wavevectors": 4, "frequency_cm-1": 60, "speed_km_per_s": 4.7, "lifetime_ps": 39, "percent_of_heat": 4.1}, {"branch": 3, "at": "q = (1/9, 0, 1/5)", "equivalent_wavevectors": 8, "frequency_cm-1": 90, "speed_km_per_s": 6.9, "lifetime_ps": 7.4, "percent_of_heat": 3.2}, {"branch": 3, "at": "q = (1/9, 0, 0)", "equivalent_wavevectors": 4, "frequency_cm-1": 65, "speed_km_per_s": 7.4, "lifetime_ps": 5.5, "percent_of_heat": 1.7}], "heat_capacity_weighted_anharmonic_linewidth_percent_of_frequency": 2.6, "cubic_forces_at_classical_thermal_displacements_percent_of_harmonic": 14, "four_phonon_percent_of_heat_carrying_phonons_scattering": 9, "tunnelling_percent_of_conductivity": null}, "structure": {"cell": {"a": 4.311, "c": 8.585}, "sites": [["Mg", "1a", 0, 0, 0], ["Mg", "1c", 0.5, 0.5, 0], ["Mg", "4i", 0, 0.5, 0.2446], ["Cd", "1b", 0, 0, 0.5], ["Zn", "1d", 0.5, 0.5, 0.5], ["O", "2e", 0, 0.5, 0.5], ["O", "2f", 0, 0.5, 0], ["O", "2g", 0, 0, 0.2336], ["O", "2h", 0.5, 0.5, 0.2478]], "relaxed_in": "r²SCAN", "starting_structure": "a calculated one from the Alexandria database"}, "ground_state": {"method": "r²SCAN", "program": "dft", "energy_above_hull_meV_per_atom": 77, "magnetic_order": "none"}, "notes_on_the_results": {"notes": ["The values by direction aren't settled, since the mesh of phonons is too coarse for them.", "The conductivity would be 11% higher without four-phonon scattering, and unchanged in the relaxation-time approximation.", "Our own correction for the longest sound waves, which phono3py's mesh samples poorly, gives 19% of the conductivity.", "The grains' walls are taken to scatter every phonon. The conductivity in grains includes 0.70 W/(m K) of tunnelling, which was calculated again with the walls' scattering added to the modes' widths.", "Tunnelling isn't calculated again for the mean values without four-phonon scattering and with one isotope of each element, but is held at 0.70 W/(m K).", "By the fitted force constants, the lowest optical mode at Γ is 121 cm⁻¹, moving the atoms mostly perpendicular to c, with 48% of its kinetic energy on Cd, 25% on Mg (11% on Mg3) and 21% on O; and the lowest mode of the waves that double the cell, at Z, is 76 cm⁻¹, moving the atoms mostly perpendicular to c, with 58% of its kinetic energy on Cd, 25% on Zn and 11% on O. A mode can be low because its atoms are heavy, so these shares needn't show which atom is held most loosely.", "A separate calculation of its harmonic spectrum, by frozen waves, found no imaginary mode at its own wavevectors."]}, "run_times": {"this_property": ["Drawing of randomly displaced supercells: 2 s on 4 vCPUs (AMD EPYC).", "r²SCAN single point, 32 runs: from 15 s (48 atoms, 6 k-points) to 27 s (48 atoms, 12 k-points) on 4 vCPUs (AMD EPYC), summing to 10 min.", "r²SCAN single point, 40 runs: from 8 s (64 atoms, 2×2×2 k-mesh) to 15 s (80 atoms, 2×2×2 k-mesh) on 16 vCPUs (AMD EPYC), summing to 7.4 min.", "r²SCAN DFPT permittivity and Born charges with their ground state (16 atoms, 64 k-points, further k-points of its own for the field's response): 14 s on 16 vCPUs (AMD EPYC).", "phono3py and FourPhonon, phonon Boltzmann transport with three-phonon scattering and randomly sampled four-phonon processes, after a fit of force constants to given forces (16 atoms, 405 three-phonon q-points): 1.8 min on 16 vCPUs (AMD EPYC).", "Together these used 3.2 vCPU-hours."]}}